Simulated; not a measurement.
{"formula": "La2Rh3AgGe4", "space_group": "P-4m2", "property": "relaxed structure and formation energy", "method": {"name": "r²SCAN", "program": "dft", "known_error": "On alloys and other crystals with few anions or none in our tests, it missed measured formation enthalpies by 0.05 eV per atom and volumes by 1.5% on average. Its competing phases and elements may have used any of our builds. Put on one zero, their energies agreed within 0.13 meV per atom in nine of ten, but about one magnetic run in fifty ended in another state."}, "notes": ["A learned potential took the relaxation's first steps, and DFT finished it. No distortion of lower symmetry was looked for, except any that an order of spins or orbitals brings, so the crystal may be unstable against one.", "The hull is built from a list of measured and predicted phases of these elements, in the same method. Most of those were relaxed by a learned potential and then loosely by DFT, which in a few left the potential's cell as it was.", "In our tests the cohesive energies of 22 transition metals missed by 0.4 eV per atom on average, and a compound carries its elements' errors in proportion.", "The states at the Fermi level are averaged over about 0.1 eV.", "A label such as Rh1 counts that element's sites, in the structure's order.", "The formation energy is relative to double hcp La, fcc Rh, fcc Ag and diamond Ge.", "Our list of phases has no other structure of this formula, so none was compared."], "values": {"formation_energy_eV_per_atom": -0.786, "energy_above_hull_meV_per_atom": 70, "cohesive_energy_eV_per_atom": 5.04, "band_gap_eV": 0.0, "states_at_fermi_level_per_eV_per_atom": 0.63, "unenhanced_sommerfeld_coefficient_mJ_per_K2_per_mol_of_atoms": 1.49, "density_g_per_cm3": 8.51, "volume_Å3_per_atom": 19.22, "magnetic_order": "none", "dimensions_of_bonding": 3, "is_polar": false, "nearest_neighbours_Å": {"Rh–Ge": 2.45, "Ag–Ge": 2.59, "La–Ge": 3.27}, "neighbours": {"La": "8 Ge (4 at 3.27 and 4 at 3.32 Å), 6 Rh (4 at 3.32 and 2 at 3.41 Å) and 2 Ag at 3.41 Å", "Rh1": "4 Ge at 2.59 Å, 4 Ag at 3.08 Å and 4 La at 3.41 Å", "Rh2": "5 Ge (1 at 2.45 and 4 at 2.50 Å) and 4 La at 3.32 Å", "Ag": "4 Ge at 2.59 Å, 4 Rh at 3.08 Å and 4 La at 3.41 Å", "Ge1 and Ge2": "4 Rh at 2.50 Å, 4 Ge at 3.08 Å and 4 La at 3.27 Å", "Ge3": "3 Rh (1 at 2.45 and 2 at 2.59 Å), 2 Ag at 2.59 Å and 4 La at 3.32 Å"}, "shortest_distances_of_other_pairs_Å": {"Rh–Rh": 3.92}, "lowest_mixture_of_other_formulas": [{"formula": "LaRh2Ge2", "space_group": "I4/mmm", "share_of_atoms": 0.5, "formation_energy_eV_per_atom": -0.967, "structure_is_from": "the Materials Project"}, {"formula": "LaRhGe2", "space_group": "Cmcm", "share_of_atoms": 0.4, "formation_energy_eV_per_atom": -0.931, "structure_is_from": "the Materials Project"}, {"formula": "Ag", "share_of_atoms": 0.1}], "energy_above_that_mixture_meV_per_atom": 70}, "structure": {"cell": {"a": 4.362, "c": 10.1}, "sites": [["La", "2g", 0, 0.5, 0.2593], ["Rh", "1a", 0, 0, 0], ["Rh", "2g", 0, 0.5, 0.6201], ["Ag", "1b", 0.5, 0.5, 0], ["Ge", "1c", 0.5, 0.5, 0.5], ["Ge", "1d", 0, 0, 0.5], ["Ge", "2g", 0, 0.5, 0.8623]], "relaxed_in": "r²SCAN", "before_relaxation": {"source": "a calculated one from the Alexandria database", "space_group": "P-4m2", "cell": {"a": 4.372, "c": 10.221}, "sites": [["La", "2g", 0, 0.5, 0.2612], ["Rh", "1a", 0, 0, 0], ["Rh", "2g", 0, 0.5, 0.6216], ["Ag", "1b", 0.5, 0.5, 0], ["Ge", "1c", 0.5, 0.5, 0.5], ["Ge", "1d", 0, 0, 0.5], ["Ge", "2g", 0, 0.5, 0.8619]]}}, "notes_on_the_results": {"notes": ["No lower state came from starting with parallel or opposed spins."]}, "run_times": {"relaxation_and_ground_state": ["The learned potential PET-MAD, first guess at the structure, which DFT may not use (10 atoms): 9 s on 4 vCPUs (Intel Xeon).", "r²SCAN single point, 9 runs (10 atoms): from 13 s (200 k-points, light settings) to 40 s (486 k-points) on 4 vCPUs (Intel Xeon), summing to 3.7 min.", "r²SCAN single point, 3 runs (20 atoms, spin-polarised, light settings): from 13 s (100 k-points) to 44 s (128 k-points) on 16 vCPUs, summing to 83 s.", "r²SCAN relaxation (10 atoms, 196 k-points, 5 steps): 40 s on 4 vCPUs (Intel Xeon).", "r²SCAN relaxation (10 atoms, 486 k-points, 4 steps): 9 s on 16 vCPUs (AMD EPYC).", "r²SCAN single point with band energies (10 atoms, 256 k-points, bands at 126 k-points): 14 s on 16 vCPUs (Intel Xeon).", "Together these used 46 vCPU-minutes."]}}